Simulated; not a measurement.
{"formula": "NiPdTaTe3", "space_group": "P2_1/m", "property": "one free layer's structure and bands, and the energy to peel it off the crystal", "method": {"name": "r²SCAN+rVV10", "program": "dft", "known_error": "In our tests its exfoliation energies lay within the wide scatter of measurements for three crystals and 35% under the one measurement for a fourth, and of gapless layers only graphene has been compared, whose work function it put 0.3 eV too low."}, "notes": ["The layer's values leave out spin–orbit coupling.", "The shortest contact between the crystal's layers is Te–Te.", "The layer was relaxed with about 14 Å of vacuum between its images, keeping its symmetry, and wasn't tested for distortions or unstable vibrations. Its cell is converged to about 0.3% by its stress, with any steps made between relaxations in fixed cells.", "The space group and the ground state are the bulk crystal's, as are the sizes of the errors in the later notes, though their warnings about the method hold for the layer too."], "values": {"exfoliation_energy_meV_per_Å2": 22.6, "exfoliation_energy_meV_per_atom": 77, "layer_band_gap_eV": 0.0, "layer_states_at_fermi_level_per_eV_per_atom": 0.26, "layer_work_function_eV": 4.7, "layer_magnetic_order": "none", "layer_thickness_between_outermost_nuclei_Å": 3.99, "layer_strain_when_freed_percent": {"least": -0.7, "greatest": 0.1}, "layer_spacing_in_the_crystal_Å": 6.96, "shortest_contact_between_layers_Å": 3.9}, "structure": {"free_layer": {"layer_group_in_its_standard_setting": "p2_1/m11", "cell": {"a": 3.713, "b": 10.985, "gamma": 90.0}, "columns": ["element", "x", "y", "height_Å"], "atoms": [["Ni", 0.75, 0.9673, -0.727], ["Ni", 0.25, 0.0327, 0.727], ["Pd", 0.75, 0.5984, -0.086], ["Pd", 0.25, 0.4016, 0.086], ["Ta", 0.75, 0.198, -0.078], ["Ta", 0.25, 0.802, 0.078], ["Te", 0.75, 0.7666, -1.994], ["Te", 0.25, 0.0815, -1.901], ["Te", 0.75, 0.3937, -1.789], ["Te", 0.25, 0.6062, 1.789], ["Te", 0.75, 0.9185, 1.901], ["Te", 0.25, 0.2334, 1.994]], "relaxed_in": "r²SCAN+rVV10"}, "bulk_crystal": {"cell": {"a": 7.694, "b": 3.74, "c": 10.387, "beta": 106.94}, "sites": [["Ni", "2e", 0.0427, 0.25, 0.4355], ["Pd", "2e", 0.6106, 0.25, 0.0926], ["Ta", "2e", 0.1997, 0.25, 0.6965], ["Te", "2e", 0.5674, 0.25, 0.8177], ["Te", "2e", 0.7272, 0.25, 0.4944], ["Te", "2e", 0.9717, 0.25, 0.1792]], "relaxed_in": "r²SCAN+rVV10", "starting_structure": "a calculated one, made by putting other elements into a structure from the Materials Project or the Crystallography Open Database and relaxing it with the learned potential PET-OMat"}}, "ground_state": {"method": "r²SCAN+rVV10", "program": "dft", "energy_above_hull_meV_per_atom": 0, "magnetic_order": "none"}, "run_times": {"this_property": ["r²SCAN+rVV10 single point, 13 runs (12 atoms): from 13 s (75 k-points, cell with vacuum) to 59 s (750 k-points) on 16 vCPUs, summing to 8.2 min.", "r²SCAN+rVV10 relaxation in a fixed cell, 4 runs (12 atoms, 75 k-points, cell with vacuum, 5 steps): 17 to 27 s each on 16 vCPUs (AMD EPYC), summing to 86 s.", "r²SCAN+rVV10 single point with band energies (12 atoms, 75 k-points, bands at 118 k-points, cell with vacuum): 26 s on 16 vCPUs (AMD EPYC).", "Together these used 2.7 vCPU-hours."]}}